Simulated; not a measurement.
{"formula": "Hf4In5Al2", "space_group": "P2/m", "property": "relaxed structure and formation energy", "method": {"name": "r²SCAN", "program": "dft", "known_error": "On alloys and other crystals with few anions or none in our tests, it missed measured formation enthalpies by 0.05 eV per atom and volumes by 1.5% on average. Its competing phases and elements may have used any of our builds. Put on one zero, their energies agreed within 0.13 meV per atom in nine of ten, but about one magnetic run in fifty ended in another state."}, "notes": ["A learned potential took the relaxation's first steps, and DFT finished it. No distortion of lower symmetry was looked for, except any that an order of spins or orbitals brings, so the crystal may be unstable against one.", "The values with spin–orbit coupling rest on a further run, with no atom moved. All the others leave it out.", "The hull is built from a list of measured and predicted phases of these elements, in the same method. Most of those were relaxed by a learned potential and then loosely by DFT, which in a few left the potential's cell as it was.", "In our tests the cohesive energies of 22 transition metals missed by 0.4 eV per atom on average, and a compound carries its elements' errors in proportion.", "The states at the Fermi level are averaged over about 0.1 eV.", "A label such as Hf1 counts that element's sites, in the structure's order.", "The formation energy is relative to hcp Hf, tetragonal In and fcc Al.", "Our list of phases has no other structure of this formula, so none was compared."], "structure": {"cell": {"a": 7.576, "b": 3.129, "c": 9.644, "beta": 94.43}, "sites": [["Hf", "2m", 0.2379, 0, 0.5561], ["Hf", "2m", 0.3264, 0, 0.1241], ["In", "1b", 0, 0.5, 0], ["In", "2n", 0.0609, 0.5, 0.3088], ["In", "2n", 0.3223, 0.5, 0.8425], ["Al", "2n", 0.4391, 0.5, 0.3686]], "relaxed_in": "r²SCAN", "before_relaxation": {"source": "a calculated one from the Alexandria database", "space_group": "P2/m", "cell": {"a": 7.648, "b": 3.135, "c": 9.703, "beta": 94.37}, "sites": [["Hf", "2m", 0.2394, 0, 0.5571], ["Hf", "2m", 0.325, 0, 0.1246], ["In", "1b", 0, 0.5, 0], ["In", "2n", 0.0604, 0.5, 0.31], ["In", "2n", 0.3234, 0.5, 0.8431], ["Al", "2n", 0.4384, 0.5, 0.3688]]}}, "values": {"formation_energy_eV_per_atom": -0.288, "energy_above_hull_meV_per_atom": 45, "cohesive_energy_eV_per_atom": 4.34, "band_gap_eV": 0.0, "states_at_fermi_level_per_eV_per_atom": 0.47, "unenhanced_sommerfeld_coefficient_mJ_per_K2_per_mol_of_atoms": 1.12, "density_g_per_cm3": 9.78, "volume_Å3_per_atom": 20.72, "magnetic_order": "none", "formation_energy_with_spin_orbit_eV_per_atom": -0.291, "band_gap_with_spin_orbit_eV": 0.0, "states_at_fermi_level_with_spin_orbit_per_eV_per_atom": 0.47, "dimensions_of_bonding": 3, "is_polar": false, "nearest_neighbours_Å": {"Al–Al": 2.63, "In–Al": 2.82, "Hf–Al": 2.9, "In–In": 2.97}, "neighbours": {"Hf1": "4 Al (2 at 2.91 and 2 at 2.95 Å), 6 In (2 at 3.07, 2 at 3.12 and 2 at 3.19 Å) and 3 Hf (2 at 3.13 and 1 at 3.68 Å)", "Hf2": "2 Al at 2.90 Å, 8 In at 3.08 to 3.20 Å and 3 Hf (2 at 3.13 and 1 at 3.69 Å)", "In1": "6 In (2 at 2.97, 2 at 2.98 and 2 at 3.13 Å) and 4 Hf at 3.09 Å", "In2": "1 Al at 2.88 Å, 4 In (1 at 2.98, 2 at 3.13 and 1 at 3.15 Å) and 6 Hf (2 at 3.07, 2 at 3.12 and 2 at 3.20 Å)", "In3": "1 Al at 2.82 Å, 4 In (1 at 2.97, 2 at 3.13 and 1 at 3.15 Å) and 6 Hf (2 at 3.08, 2 at 3.13 and 2 at 3.19 Å)", "Al": "3 Al (1 at 2.63 and 2 at 3.13 Å), 2 In at 2.82 and 2.88 Å and 6 Hf (2 at 2.90, 2 at 2.91 and 2 at 2.95 Å)"}, "lowest_mixture_of_other_formulas": [{"formula": "Hf2In5", "space_group": "P4/mbm", "share_of_atoms": 0.636, "formation_energy_eV_per_atom": -0.251, "structure_is_from": "the Materials Project"}, {"formula": "Hf6Al7", "space_group": "R-3m", "share_of_atoms": 0.236, "formation_energy_eV_per_atom": -0.489, "structure_is_from": "Alexandria"}, {"formula": "Hf4Al3", "space_group": "P6/mmm", "share_of_atoms": 0.127, "formation_energy_eV_per_atom": -0.446, "structure_is_from": "the Materials Project"}], "energy_above_that_mixture_meV_per_atom": 45}, "notes_on_the_results": {"notes": ["No lower state came from starting with parallel or opposed spins."]}, "run_times": {"relaxation_and_ground_state": ["The learned potential PET-MAD, first guess at the structure, which DFT may not use (11 atoms): 10 s on 4 vCPUs (Intel Xeon).", "r²SCAN single point, 3 runs (11 atoms): from 16 s (144 k-points, light settings) to 25 s (48 k-points, spin-polarised) on 4 vCPUs (Intel Xeon), summing to 60 s.", "r²SCAN single point, 9 runs: from 7 s (11 atoms, 144 k-points, spin-polarised, light settings) to 23 s (22 atoms, 72 k-points, spin-polarised, light settings) on 16 vCPUs, summing to 2.5 min.", "r²SCAN relaxation (11 atoms, 168 k-points, 5 steps): 9 s on 16 vCPUs (AMD EPYC).", "r²SCAN single point with band energies (11 atoms, 192 k-points, bands at 294 k-points): 10 s on 16 vCPUs (AMD EPYC).", "r²SCAN single point with density of states (11 atoms, 108 k-points, 864-point k-mesh for the density of states): 15 s on 16 vCPUs (Intel Xeon).", "r²SCAN+SOC single point with density of states (11 atoms, 108 k-points, 864-point k-mesh for the density of states): 70 s on 16 vCPUs (AMD EPYC).", "Together these used 72 vCPU-minutes."]}}